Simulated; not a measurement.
{"formula": "Cs2PuV3F12", "space_group": "C2/m", "property": "band gap", "method": {"name": "HSE06, without phonons or spin–orbit coupling", "program": "dft", "known_error": "In our tests HSE06 left no gap in two magnets that are measured to have one of about 1 eV or more."}, "notes": ["The calculation keeps the crystal's symmetry, so it could miss a gap that needs orbitals or charges to order, or atoms to pair.", "The remaining notes are on the crystal's structure and ground state.", "A partly filled 5f shell has several states in r²SCAN, and a calculation can end in one that is up to 0.1 eV per atom above the lowest, with another gap and another ranking of the magnetic orders. An order of the 5f electrons can distort a crystal far more here than it really does: in our tests it strained a cubic one by 3.5%.", "r²SCAN+U can choose the wrong magnetic order, or give one to a crystal that really has none."], "caution": "The crystal's structure or ground state is in some doubt; see the notes after the results.", "values": {"band_gap_eV": 0.0, "sizes_of_the_largest_moments_within_atomic_spheres_μB": {"Pu": 4.4, "V": 2.26}}, "structure": {"cell": {"a": 13.072, "b": 7.59, "c": 13.013, "beta": 110.18}, "sites": [["Cs", "4i", 0.0513, 0, 0.6948], ["Cs", "4i", 0.4286, 0, 0.8305], ["Pu", "4i", 0.2672, 0, 0.2784], ["V", "2a", 0, 0, 0], ["V", "2d", 0, 0.5, 0.5], ["V", "4e", 0.25, 0.25, 0], ["V", "4f", 0.25, 0.25, 0.5], ["F", "4i", 0.0915, 0, 0.1575], ["F", "4i", 0.2308, 0, 0.5375], ["F", "4i", 0.2926, 0, 0.9869], ["F", "4i", 0.4615, 0, 0.331], ["F", "8j", 0.0917, 0.1847, 0.967], ["F", "8j", 0.1234, 0.314, 0.5502], ["F", "8j", 0.1636, 0.1992, 0.342], ["F", "8j", 0.214, 0.2753, 0.8333]], "relaxed_in": "r²SCAN+U (U = 1 eV on V)", "starting_structure": "a calculated one from the Alexandria database"}, "ground_state": {"method": "r²SCAN+U", "program": "dft", "energy_above_hull_meV_per_atom": 22, "band_gap_eV": 0.0, "band_gap_with_spin_orbit_eV": 0.0, "magnetic_order": "ferrimagnetic"}, "notes_on_the_results": {"notes": ["It isn't counted as a half-metal in HSE06: the minority spin has a gap of 0.06 eV, but the Fermi level lies at or beyond its lower edge.", "The remaining notes are on the crystal's structure and ground state.", "The crystal's relaxation began in space group R-3m with 18 atoms in the primitive cell, and didn't keep that symmetry.", "The ground state's moments on plutonium are the spins alone, without the orbital moments that spin–orbit coupling brings. The real moments on plutonium, and their order, may be quite different, or they may vanish.", "Against the structure on which the magnetic orders were first compared, the lowest one's relaxation shifts atoms by up to 0.58 Å.", "The ground state's Fermi level lies about 0.4 eV below a gap of about 0.5 eV, with 2 holes between them for every 36 atoms. r²SCAN puts the filled 5f levels of plutonium too high and the empty ones too low, which can close a gap, and then makes its magnetic order unreliable.", "The crystal comes out as a metal with its U, which suits insulators: a U favours moments, and an order of charges or orbitals that would open a gap can be missed.", "Spin–orbit coupling takes the ground state's density of states at the Fermi level from 0.19 to 0.43 per eV per atom."]}, "run_times": {"this_property": ["HSE06 single point with band energies, 2 runs (36 atoms, 24 k-points, bands at 8 k-points, spin-polarised): 68 to 82 min each on 32 vCPUs (AMD EPYC).", "PBEsol+U single point, 3 runs (36 atoms, 4 k-points, spin-polarised): 26 to 56 s each on 4 vCPUs (AMD EPYC), summing to 2.0 min.", "PBEsol+U search for the lowest filling of the orbitals (36 atoms, 4 k-points, spin-polarised, light settings): 3.4 min on 4 vCPUs (AMD EPYC).", "Together these used 81 vCPU-hours."]}}